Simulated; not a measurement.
{"formula": "Sr2Au5Sb3", "space_group": "Ibam", "property": "electric field gradients and quadrupole couplings", "method": {"name": "r²SCAN+rVV10", "program": "dft", "known_error": "These runs use's own PAW data, which differ from the ground state's."}, "notes": ["The gradients are for atoms at rest. Vzz is the tensor's principal value of largest size. A coupling is the size of eQVzz/h, for the isotope's tabulated quadrupole moment Q (Stone, IAEA, INDC(NDS)-0833, 2021). A site's number counts its element's sites in the structure's order.", "Spin–orbit coupling is left out, which can move the gradients at and beside Au and Sb. In our tests it moved some heavy elements' by next to nothing, and Bi's in Bi₂Se₃ by over half."], "caution": "Some of these results are doubtful; see the notes after them.", "structure": {"cell": {"a": 11.511, "b": 12.907, "c": 6.547}, "sites": [["Sr", "8j", 0.2355, 0.1286, 0], ["Au", "4a", 0, 0, 0.25], ["Au", "8g", 0, 0.2675, 0.25], ["Au", "8j", 0.1503, 0.3848, 0], ["Sb", "4b", 0.5, 0, 0.25], ["Sb", "8j", 0.1229, 0.8659, 0]], "relaxed_in": "r²SCAN+rVV10", "starting_structure": "a calculated one from the Alexandria database"}, "values": {"sites": {"Sr": {"Vzz_1e21_V_per_m2": 1.48, "asymmetry": 0.59, "isotope": "87Sr", "quadrupole_coupling_size_MHz": 10.9, "highest_NQR_line_MHz": 1.77}, "Au1": {"Vzz_1e21_V_per_m2": -6.4, "asymmetry": 0.05, "Vzz_axis": "along a", "isotope": "197Au", "quadrupole_coupling_size_MHz": 84.7, "highest_NQR_line_MHz": 42.4}, "Au2": {"Vzz_1e21_V_per_m2": -2.91, "asymmetry": 0.61, "Vzz_axis": "at 39° to its shortest bond (to Sb)", "isotope": "197Au", "quadrupole_coupling_size_MHz": 38.5, "highest_NQR_line_MHz": 20.4}, "Au3": {"Vzz_1e21_V_per_m2": -12.2, "asymmetry": 0.08, "Vzz_axis": "towards a neighbouring Sb", "isotope": "197Au", "quadrupole_coupling_size_MHz": 161, "highest_NQR_line_MHz": 80.7}, "Sb1": {"Vzz_1e21_V_per_m2": -18.7, "asymmetry": 0.25, "isotope": "121Sb", "quadrupole_coupling_size_MHz": 246, "highest_NQR_line_MHz": 73.0}, "Sb2": {"Vzz_1e21_V_per_m2": -6.38, "asymmetry": 0.49, "isotope": "121Sb", "quadrupole_coupling_size_MHz": 83.8, "highest_NQR_line_MHz": 24.1}}}, "ground_state": {"method": "r²SCAN+rVV10", "program": "dft", "energy_above_hull_meV_per_atom": 62, "magnetic_order": "none"}, "notes_on_the_results": {"notes": ["At Au2, a coarser mesh of k-points changes the gradient by 7%.", "By Löwdin's projections in the DFT code, Au1's d orbitals hold 9.70 electrons, and dxy + dx²−y² − (dxz + dyz)/2 − dz² is +0.01, with z along the axis of Vzz; Au2's d orbitals hold 9.73 electrons, and dxy + dx²−y² − (dxz + dyz)/2 − dz² is +0.01, with z along the axis of Vzz; Au3's d orbitals hold 9.67 electrons, and dxy + dx²−y² − (dxz + dyz)/2 − dz² is +0.05, with z along the axis of Vzz. These counts move charge from anions to cations, so they compare only between sites with like neighbours, and to about 0.03 electron. A positive imbalance makes Vzz more positive, but uneven p orbitals, which aren't counted, often outweigh it.", "The gradient at Au1, Au2 and Au3 is less sure than the known error says. Those of linear gold(I) were 11 to 38% too small, and those of square-planar gold(III) up to 1.9 mm/s off, most of all where the measured one is near zero.", "At Sr, Sb1 and Sb2, a coarser mesh of k-points may change the gradient by up to a quarter, or by 0.04 × 10²¹ V/m² where it is small."]}, "run_times": {"this_property": ["r²SCAN+rVV10 single point with electric field gradients (20 atoms, 432 k-points): 88 s on 16 vCPUs (Intel Xeon).", "r²SCAN+rVV10 single point with electric field gradients on a coarser k-mesh as a check (20 atoms, 256 k-points): 2.6 min on 4 vCPUs (Intel Xeon).", "r²SCAN+rVV10 single point (20 atoms, 256 k-points): 1.7 min on 16 vCPUs (Intel Xeon).", "Together these used 61 vCPU-minutes."]}}